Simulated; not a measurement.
{"formula": "Hf3Co7Ni2", "space_group": "R-3m", "property": "magnetic ground state among collinear orders", "method": {"name": "r²SCAN", "program": "dft", "known_error": "On metals of V to Ni other than oxides and halides in our tests, it told rightly whether a magnet has a net moment or is an antiferromagnet in 82 of 96, made strong magnets' net moments 14% too large on average, and gave moments to 13 of 22 that have no magnetic order. Its competing phases and elements may have used any of our builds. Put on one zero, their energies agreed within 0.13 meV per atom in nine of ten, but about one magnetic run in fifty ended in another state."}, "notes": ["The moments are spins alone, and a site's is that within a sphere whose radius is about 0.4 of its atom's shortest bond.", "A label such as Hf1 counts that element's sites, in the structure's order.", "The values with spin–orbit coupling rest on a further run, with no atom moved and the spins started along c. All the others leave it out.", "Moments that are too large can reverse the polarisation's sign, as they do in iron.", "r²SCAN puts the magnetic metals Cr, Fe and Co too low in energy beside many of their compounds, so one that has been made can seem unstable, most of all where that element is among its competing phases.", "In our tests r²SCAN made most magnetic metals' net moments too large, a few by over half. A weak moment can be several times too large, and even a large one may not be real."], "caution": "Some of these results are doubtful; see the notes after them.", "values": {"magnetic_order": "ferromagnetic", "kind_of_order_is_decided_in_this_method": true, "net_moment_μB_per_formula_unit": 8.71, "magnetisation_T": 0.65, "site_moments_μB": {"Hf1": -0.17, "Hf2": -0.29, "Co1": 1.3, "Co2": 1.55, "Ni": 0.19}, "spin_polarisation_at_fermi_level_percent": -22, "with_spin_orbit": {"sizes_of_spin_moments_μB": {"Hf": {"from": 0.18, "to": 0.29}, "Co": {"from": 1.3, "to": 1.55}, "Ni": 0.2}, "net_spin_moment_μB_per_formula_unit": 8.72}, "without_it_on_the_same_k_points": {"sizes_of_spin_moments_μB": {"Hf": {"from": 0.18, "to": 0.3}, "Co": {"from": 1.3, "to": 1.55}, "Ni": 0.2}, "net_spin_moment_μB_per_formula_unit": 8.7}, "list_of_orders": [{"order": "parallel spins", "energy_meV_per_magnetic_atom": 0}, {"order": "spins opposed in none of the Co2–Co2 pairs at 2.36 Å, none of the Co1–Co2 pairs at 2.47 Å and all of the Co2–Co2 pairs at 4.01 Å", "energy_meV_per_magnetic_atom": 24}, {"order": "spins opposed in none of the Co2–Co2 pairs at 2.36 Å, half of the Co1–Co2 pairs at 2.47 Å and all of the Co2–Co2 pairs at 4.01 Å", "energy_meV_per_magnetic_atom": 42}]}, "structure": {"cell": {"a": 4.716, "c": 24.407}, "sites": [["Hf", "3a", 0, 0, 0], ["Hf", "6c", 0, 0, 0.1374], ["Co", "3b", 0, 0, 0.5], ["Co", "18h", 0.1664, 0.8336, 0.2512], ["Ni", "6c", 0, 0, 0.3333]], "relaxed_in": "r²SCAN", "starting_structure": "a calculated one from the Alexandria database"}, "ground_state": {"method": "r²SCAN", "program": "dft", "energy_above_hull_meV_per_atom": 49}, "notes_on_the_results": {"notes": ["By their coarse meshes of k-points, the list's energies can be several meV off.", "The polarisation is averaged over about 0.1 eV, and is negative since it favours the minority spin.", "The opposed moments on Hf are too small to count in the order's name, and over 0.5 μB they would make it ferrimagnetic.", "This is the lowest state found from 12 collinear starts. The list's distances and energies, per Co, are from rougher runs with fewer k-points, on the structure relaxed from parallel spins. With the two compared states relaxed and with the full k-points, the best other state lies 25 meV per Co higher. The list leaves out further states, from +44 up."]}}